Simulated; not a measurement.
{"formula": "CsCu2Sc3Te6", "space_group": "C2/m", "property": "band gap", "method": {"name": "HSE06, without phonons or spin–orbit coupling, but for the values that name the coupling", "program": "dft", "known_error": "In our tests on 80 compounds of Cu or Ag, HSE06 missed the measured gap by 0.35 eV on average, and was usually too narrow."}, "notes": ["HSE06's band edges were sought on its k-mesh, at points where the ground state's bands lie at or near their edges, and where its own levels pointed to a narrower gap. So a place that symmetry doesn't fix is usually taken from those bands, and is only rough.", "The change that spin–orbit coupling makes to the gap is from HSE06 made self-consistent with it.", "Coordinates of k are in the reciprocal axes of the conventional cell."], "structure": {"cell": {"a": 17.808, "b": 4.14, "c": 10.281, "beta": 113.4}, "sites": [["Cs", "2a", 0, 0, 0], ["Cu", "4i", 0.2744, 0, 0.0835], ["Sc", "2c", 0, 0, 0.5], ["Sc", "4i", 0.2883, 0, 0.3651], ["Te", "4i", 0.1401, 0, 0.4225], ["Te", "4i", 0.2981, 0, 0.8517], ["Te", "4i", 0.4267, 0, 0.2848]], "relaxed_in": "r²SCAN+rVV10", "starting_structure": "a calculated one from the Materials Project"}, "values": {"band_gap_eV": 0.64, "gap_type": "indirect", "valence_top_at": "Γ", "conduction_bottom_at": "zone-boundary point k = (0.5, 0.5, 0)", "least_direct_gap_eV": 1.04, "least_direct_gap_at": "near k = (0.49, 0, 0.12)", "band_gap_with_spin_orbit_eV": 0.47, "least_direct_gap_with_spin_orbit_eV": 0.92}, "ground_state": {"method": "r²SCAN+rVV10", "program": "dft", "energy_above_hull_meV_per_atom": 0, "band_gap_eV": 0.19, "band_gap_with_spin_orbit_eV": 0.07, "magnetic_order": "none"}, "run_times": {"this_property": ["HSE06 single point with band energies, 2 runs (12 atoms): 17 s (15 k-points, bands at 2 k-points) and 60 s (60 k-points, bands at 4 k-points) on 16 vCPUs (AMD EPYC).", "HSE06 single point (12 atoms, 60 k-points): 5.4 min on 16 vCPUs (AMD EPYC).", "HSE06+SOC single point with band energies (12 atoms, 15 k-points, bands at 2 k-points): 2.0 min on 32 vCPUs (AMD EPYC).", "Together these used 2.8 vCPU-hours."]}}